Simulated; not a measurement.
{"material": "amorphous SiO₂/largely crystalline HfO₂ with an oxide layer of 75% Nb and 25% Dy", "family": "dipole layers between amorphous silica and largely crystalline hafnia", "design": {"dopant": "Dy", "codopant": "Nb", "share": 75}, "added_cations_1e14_per_cm2": {"Dy": 1.81, "Nb": 5.44}, "method": "Learned potentials made this structure. NEP89 quenched the two films, and PET-MAD relaxed them, and then, with every mass set to 25 u, melted the middle of the stack at 5000 K, held it at 3200 K for 4.5 ps, cooled it to 1400 K in 9 ps and then to 100 K, and relaxed it. r²SCAN in our DFT code at 500 eV (PAW, Γ point, dipole correction) then relaxed it for up to 12 steps, towards 0.12 eV/Å. Atoms tagged 0 stayed where the potentials put them, and those tagged 2 moved as one body. The undoped stacks' and crystalline oxides' values were calculated beforehand in our DFT code, with the same PAW files. A threshold shift is the vacuum step of a blank, which is the same stack with a layer of HfO₂, less this stack's. The learned potential is poor for open 4f shells, so it melted Y in place of Dy, and only the DFT relaxation tells the two apart. There Dy is trivalent, with its 4f electrons held in the core, so their levels are left out of the gap.", "check_against_measurements": "This method missed its check: for six elements, differences between mean shifts were 0.32 V off, where 0.25 was allowed and predicting no change gives 0.44. That supports a large change's direction, and not its size. The other quantities are unchecked. Measured with Dy alone, in other stacks: about −0.25 V from a 1 nm cap, of which an unknown share reached the interface (Van Elshocht et al., Journal of Vacuum Science and Technology B 27, 209, 2009). No measured shift was compared for Nb.", "limits": "There is no silicon channel, gate metal or fixed charge, and the layer was put at the interface by hand. The potentials have no explicit long-range electrostatics. PET-MAD's energies favour large dipoles more than r²SCAN's do, so it probably exaggerates differences between layers. The slab's free faces can set its gap. The melt's height is fixed by an assumed volume for each oxide, which the added thickness mostly repeats.", "note": "This is one small glass. Its step scatters from glass to glass by 0.6 to 1.2 V, depending on the layer, so only the mean of many is a prediction. A state's shares are as our DFT code divides it among the atoms, and another division would give other shares.", "caution": "Some of these results are doubtful; see the notes after them.", "zero_of_the_shifts": "The blank only adds HfO₂ to HfO₂, which should shift nothing, yet its vacuum step lies 0.26 ± 0.05 V from that of the stack with no layer, for an unknown cause. So the zero of these shifts is unsure by about that much, and those from the blank were mostly more negative than the measured ones. This layer's mean shift is negative from the blank and positive from the stack with no layer, so the calculation doesn't show which way it moves a threshold.", "threshold_shift_of_all_cells_V": {"mean": -0.151, "standard_error": 0.07, "cells": 128, "mean_from_the_stack_with_no_layer": 0.113}, "r2SCAN": {"vacuum_step_hafnia_less_silica_eV": -2.071, "slab_gap_eV": 3.638, "highest_filled_state_shares": {"O": 0.96, "Si": 0.01, "Hf": 0.01, "Dy": 0.0, "Nb": 0.02}, "lowest_empty_state_shares": {"O": 0.31, "Si": 0.01, "Hf": 0.02, "Dy": 0.0, "Nb": 0.66}, "threshold_shift_V": 0.396, "largest_force_left_eV_per_angstrom": 0.095, "dopants": {"Dy": {"effective_coordination_number": 6.17, "oxygen_bond_angstrom": 2.327, "share_of_its_oxygens_on_Si": 0.17, "share_of_its_oxygens_on_Hf": 0.75}, "Nb": {"effective_coordination_number": 4.95, "oxygen_bond_angstrom": 1.938, "share_of_its_oxygens_on_Si": 0.36, "share_of_its_oxygens_on_Hf": 0.5}}, "Si_O_Si_bridges": 42, "oxygens_on_one_Si": 12, "O_O_bonds": 0}, "structure_from_the_learned_potentials": {"cell_angstrom": [10.5, 10.5, 30.0], "elements": "O O O Si O O O Si Si Si O O O O Si O O O O O O O O O O Si Si O O O Si Si O Si O O Si O O O Si Si Si O Si O O Si O O O O O O O O Si O Si O O Si Si O Si O Si Si O Si O O O Hf O O Hf O O Hf O O O Hf O O Hf Hf Hf O O Hf Hf O O O Hf Hf O O O O O O O Hf O Hf Hf Hf O O O O O O O Hf O O Hf O O Hf O Hf O O O Hf Hf O Hf O O O O O O O O Hf Hf O O O O O Dy Nb O O Dy O O O O O Nb O O Nb O O O O O Nb Nb Nb", "tags": "10011101101011011000001010011010111000100000101001110010001011000011011122122111111212222111221121222212211112121222111122112111111121211222212111111111111111111111111111", "positions_angstrom": [[6.249, 9.368, 12.575], [8.244, 7.063, 5.401], [1.873, 1.411, 7.22], [3.157, 1.6, 13.446], [1.32, 5.006, 12.344], [2.465, 6.366, 10.382], [1.326, 9.439, 7.49], [7.04, 6.346, 11.243], [9.548, 2.572, 9.812], [7.905, 9.722, 8.697], [6.094, 0.959, 11.236], [9.821, 8.393, 6.68], [5.778, 7.388, 11.116], [10.089, 0.927, 13.619], [4.308, 3.884, 6.61], [0.872, 9.94, 11.871], [5.634, 3.373, 10.385], [9.495, 9.501, 9.026], [7.973, 9.884, 5.486], [5.726, 4.216, 5.886], [7.394, 2.097, 5.754], [3.8, 10.243, 7.715], [8.636, 10.39, 11.795], [7.485, 3.846, 7.803], [7.483, 5.839, 9.758], [7.238, 3.66, 6.19], [0.405, 1.994, 6.97], [10.345, 1.793, 11.014], [7.165, 2.774, 12.621], [1.698, 5.361, 7.956], [5.064, 8.288, 12.315], [2.68, 9.256, 8.337], [3.052, 3.869, 10.518], [2.461, 9.976, 11.448], [7.991, 2.219, 10.104], [7.784, 0.582, 7.816], [1.443, 4.853, 6.426], [3.001, 4.612, 5.915], [2.977, 0.922, 11.993], [8.394, 4.509, 5.411], [8.338, 4.94, 8.661], [3.43, 1.327, 7.61], [1.965, 6.646, 8.896], [0.536, 7.417, 8.953], [8.716, 6.655, 13.837], [4.382, 4.26, 8.214], [9.458, 4.198, 9.629], [0.031, 8.687, 8.082], [7.431, 8.528, 7.658], [2.445, 9.774, 9.851], [3.582, 8.888, 11.981], [4.987, 7.433, 13.685], [0.649, 3.451, 6.333], [0.347, 5.81, 5.623], [7.038, 9.502, 9.997], [4.195, 2.248, 6.523], [9.213, 5.822, 5.938], [9.158, 5.789, 7.565], [6.732, 2.422, 11.1], [9.852, 1.128, 6.09], [2.649, 0.608, 14.624], [10.126, 0.519, 12.07], [8.248, 0.815, 6.262], [3.086, 7.684, 8.277], [8.273, 8.459, 6.243], [10.147, 2.132, 8.365], [2.641, 5.146, 11.398], [4.247, 3.358, 9.564], [3.798, 1.894, 9.082], [7.069, 10.192, 11.465], [3.716, 5.376, 12.616], [6.335, 5.23, 12.224], [9.042, 1.024, 22.323], [5.118, 9.861, 23.024], [3.553, 10.252, 17.167], [3.844, 2.718, 24.221], [5.318, 6.181, 22.711], [8.106, 4.742, 17.369], [9.301, 7.984, 21.775], [4.154, 3.994, 20.148], [1.158, 8.057, 18.852], [1.782, 6.581, 20.902], [2.661, 2.855, 19.718], [2.738, 7.744, 23.968], [0.807, 9.805, 20.612], [0.95, 4.394, 22.528], [5.212, 2.648, 22.681], [7.672, 0.981, 23.859], [0.28, 6.39, 22.511], [7.995, 2.61, 19.36], [5.401, 2.476, 20.631], [7.024, 0.977, 20.25], [2.498, 4.397, 23.83], [3.299, 9.699, 24.416], [8.851, 3.795, 22.008], [7.031, 6.986, 21.678], [10.379, 2.592, 22.788], [1.803, 1.165, 20.001], [5.917, 8.13, 23.513], [6.766, 5.969, 24.208], [3.704, 4.301, 22.185], [6.232, 4.367, 22.304], [9.158, 10.034, 16.933], [8.632, 9.502, 23.821], [1.043, 8.339, 23.058], [1.029, 6.004, 18.948], [0.2, 2.326, 20.712], [9.237, 0.809, 15.425], [9.519, 3.794, 20.012], [7.893, 7.603, 23.382], [8.338, 2.49, 16.157], [9.04, 2.651, 24.34], [0.203, 4.18, 18.419], [1.367, 2.727, 24.393], [1.468, 6.152, 24.272], [1.022, 0.735, 22.852], [1.066, 0.558, 18.296], [7.547, 8.095, 20.061], [7.294, 6.711, 14.686], [8.922, 7.833, 18.588], [10.129, 9.831, 22.259], [3.771, 7.771, 22.309], [3.34, 10.307, 20.009], [4.803, 9.87, 18.603], [6.055, 0.038, 24.599], [3.859, 4.17, 16.803], [8.635, 10.08, 19.973], [2.962, 2.367, 16.924], [5.279, 4.085, 18.428], [2.412, 8.414, 20.459], [6.979, 3.107, 17.588], [4.74, 5.93, 20.529], [7.804, 4.295, 23.706], [0.199, 6.478, 16.929], [6.335, 0.92, 22.294], [10.067, 5.678, 20.43], [5.51, 2.793, 16.205], [6.565, 2.734, 24.189], [9.196, 6.027, 23.718], [3.721, 0.922, 22.345], [3.923, 6.009, 24.23], [10.1, 9.484, 18.565], [2.597, 1.117, 23.992], [3.842, 8.007, 19.1], [9.681, 5.502, 14.481], [6.726, 4.287, 14.65], [6.874, 6.322, 19.151], [0.416, 1.818, 16.046], [7.607, 6.824, 17.009], [6.413, 2.354, 14.387], [6.152, 0.918, 18.49], [7.317, 0.777, 14.62], [10.076, 4.084, 16.265], [4.746, 1.903, 13.682], [6.145, 8.356, 18.171], [9.524, 8.02, 14.37], [4.126, 4.802, 14.88], [2.387, 2.998, 13.62], [5.042, 6.538, 18.688], [1.846, 4.504, 15.858], [1.923, 6.845, 14.46], [0.578, 7.612, 15.446], [1.091, 9.239, 16.087], [3.048, 5.342, 18.47], [5.251, 6.078, 16.864], [6.095, 9.564, 20.596], [8.323, 6.768, 12.226], [2.115, 0.825, 16.435], [2.277, 4.885, 14.035], [5.64, 5.633, 13.911]]}, "structure_after_r2SCAN": {"cell_angstrom": [10.5, 10.5, 30.0], "elements": "O O O Si O O O Si Si Si O O O O Si O O O O O O O O O O Si Si O O O Si Si O Si O O Si O O O Si Si Si O Si O O Si O O O O O O O O Si O Si O O Si Si O Si O Si Si O Si O O O Hf O O Hf O O Hf O O O Hf O O Hf Hf Hf O O Hf Hf O O O Hf Hf O O O O O O O Hf O Hf Hf Hf O O O O O O O Hf O O Hf O O Hf O Hf O O O Hf Hf O Hf O O O O O O O O Hf Hf O O O O O Dy Nb O O Dy O O O O O Nb O O Nb O O O O O Nb Nb Nb", "tags": "10011101101011011000001010011010111000100000101001110010001011000011011122122111111212222111221121222212211112121222111122112111111121211222212111111111111111111111111111", "positions_angstrom": [[6.191, 9.315, 12.528], [8.244, 7.063, 5.401], [1.873, 1.411, 7.22], [3.038, 1.603, 13.372], [1.23, 5.0, 12.242], [2.475, 6.377, 10.376], [1.326, 9.439, 7.49], [6.924, 6.336, 11.188], [9.52, 2.562, 9.8], [7.905, 9.722, 8.697], [6.059, 0.947, 11.235], [9.821, 8.393, 6.68], [5.653, 7.368, 11.051], [9.98, 0.871, 13.578], [4.308, 3.884, 6.61], [0.802, 9.902, 11.847], [5.601, 3.37, 10.396], [9.495, 9.501, 9.026], [7.973, 9.884, 5.486], [5.726, 4.216, 5.886], [7.394, 2.097, 5.754], [3.8, 10.243, 7.715], [8.579, 10.348, 11.742], [7.485, 3.846, 7.803], [7.421, 5.813, 9.728], [7.238, 3.66, 6.19], [0.405, 1.994, 6.97], [10.299, 1.764, 11.001], [7.103, 2.788, 12.616], [1.698, 5.361, 7.956], [4.976, 8.272, 12.267], [2.68, 9.256, 8.337], [3.008, 3.858, 10.478], [2.386, 9.969, 11.421], [7.96, 2.216, 10.1], [7.784, 0.582, 7.816], [1.443, 4.853, 6.426], [3.001, 4.612, 5.915], [2.88, 0.932, 11.918], [8.394, 4.509, 5.411], [8.338, 4.94, 8.661], [3.43, 1.327, 7.61], [1.965, 6.646, 8.896], [0.536, 7.417, 8.953], [8.557, 6.652, 13.748], [4.382, 4.26, 8.214], [9.439, 4.193, 9.641], [0.031, 8.687, 8.082], [7.431, 8.528, 7.658], [2.398, 9.776, 9.833], [3.501, 8.894, 11.973], [4.866, 7.42, 13.636], [0.649, 3.451, 6.333], [0.347, 5.81, 5.623], [6.988, 9.493, 9.962], [4.195, 2.248, 6.523], [9.213, 5.822, 5.938], [9.158, 5.789, 7.565], [6.698, 2.409, 11.092], [9.852, 1.128, 6.09], [2.496, 0.597, 14.524], [10.059, 0.479, 12.028], [8.248, 0.815, 6.262], [3.086, 7.684, 8.277], [8.273, 8.459, 6.243], [10.147, 2.132, 8.365], [2.585, 5.126, 11.351], [4.23, 3.358, 9.555], [3.798, 1.894, 9.082], [7.01, 10.16, 11.434], [3.619, 5.331, 12.596], [6.225, 5.251, 12.209], [8.74, 1.008, 22.16], [4.817, 9.844, 22.86], [3.301, 10.162, 17.049], [3.543, 2.702, 24.058], [5.016, 6.165, 22.548], [7.931, 4.66, 17.331], [9.014, 7.95, 21.631], [3.886, 3.981, 19.994], [0.938, 8.024, 18.694], [1.51, 6.547, 20.755], [2.416, 2.8, 19.581], [2.436, 7.727, 23.804], [0.542, 9.756, 20.474], [0.648, 4.378, 22.365], [4.91, 2.631, 22.518], [7.37, 0.965, 23.696], [-0.021, 6.374, 22.348], [7.753, 2.527, 19.213], [5.144, 2.465, 20.468], [6.75, 0.944, 20.123], [2.196, 4.38, 23.667], [2.997, 9.682, 24.253], [8.553, 3.776, 21.832], [6.727, 6.976, 21.523], [10.078, 2.576, 22.625], [1.548, 1.127, 19.899], [5.616, 8.113, 23.35], [6.465, 5.952, 24.045], [3.402, 4.285, 22.022], [5.931, 4.35, 22.141], [8.935, 9.977, 16.839], [8.33, 9.486, 23.658], [0.742, 8.322, 22.895], [0.772, 5.966, 18.814], [-0.072, 2.312, 20.554], [9.027, 0.734, 15.324], [9.245, 3.77, 19.83], [7.591, 7.586, 23.219], [8.068, 2.447, 15.988], [8.739, 2.634, 24.177], [-0.005, 4.131, 18.286], [1.065, 2.71, 24.23], [1.167, 6.136, 24.109], [0.72, 0.719, 22.689], [0.843, 0.502, 18.193], [7.279, 8.07, 19.918], [7.147, 6.681, 14.602], [8.704, 7.784, 18.491], [9.828, 9.815, 22.096], [3.47, 7.755, 22.146], [3.085, 10.253, 19.878], [4.547, 9.81, 18.479], [5.754, 0.022, 24.436], [3.608, 4.049, 16.696], [8.387, 10.038, 19.875], [2.726, 2.275, 16.843], [5.062, 4.083, 18.291], [2.175, 8.373, 20.302], [6.739, 3.056, 17.477], [4.489, 5.904, 20.379], [7.502, 4.278, 23.543], [-0.055, 6.444, 16.817], [6.033, 0.903, 22.131], [9.794, 5.65, 20.263], [5.275, 2.711, 16.114], [6.264, 2.717, 24.026], [8.895, 6.011, 23.555], [3.42, 0.905, 22.182], [3.621, 5.993, 24.067], [9.867, 9.438, 18.48], [2.296, 1.101, 23.828], [3.611, 7.953, 18.952], [9.527, 5.501, 14.382], [6.527, 4.266, 14.643], [6.662, 6.264, 19.034], [0.17, 1.77, 15.985], [7.439, 6.745, 16.924], [6.291, 2.316, 14.336], [5.889, 0.863, 18.366], [7.132, 0.683, 14.497], [9.871, 4.021, 16.146], [4.62, 1.928, 13.599], [5.944, 8.314, 18.097], [9.351, 8.026, 14.269], [3.911, 4.793, 14.851], [2.247, 2.986, 13.54], [4.842, 6.494, 18.531], [1.617, 4.432, 15.766], [1.745, 6.813, 14.406], [0.377, 7.586, 15.351], [0.878, 9.234, 15.942], [2.827, 5.293, 18.332], [5.123, 6.086, 16.716], [5.818, 9.54, 20.484], [8.207, 6.783, 12.142], [1.874, 0.741, 16.315], [2.106, 4.864, 13.965], [5.466, 5.611, 13.876]]}, "notes_on_the_results": {"known_limit": "Where our DFT code holds a lanthanide's 4f shell in the core, it uses pslibrary's PAW files with an added f projector. That projector was set by agreement with VASP, so a repeat in VASP isn't wholly independent. "}, "run_times": ["melt and quench of 2 cells with the learned potential PET-MAD, 64 runs (170 atoms): 2,602 to 6,623 s each on 4 vCPUs (AMD EPYC, Intel Xeon).", "r²SCAN relaxation in our DFT code, 128 runs (170 atoms): 112 to 731 s each on 16 vCPUs (AMD EPYC, Intel Xeon).", "HSE06 single point in our DFT code, 4 runs (170 atoms): 587 to 910 s each on 16 vCPUs (AMD EPYC, Intel Xeon)."]}